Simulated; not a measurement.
{"formula": "Zn8TeSe7", "space_group": "F-43m", "property": "point defect", "of": {"defect": "N on Te's site"}, "method": {"name": "r²SCAN supercell at one k-point, searched from several starting structures in PBEsol, corrected for its size, and set against HSE06's band edges, with the energies of the states that are stable or nearly so from a larger supercell of 128 atoms", "program": "VASP 6.6.1, with our DFT code for the band edges and the permittivity, and pydefect 0.10.1 for the correction", "known_error": "Twenty-four acceptors' levels were 0.26 eV from measured ones on average, and mostly too deep; formation energies were 0.5 eV off for Schottky and Frenkel pairs, nearly all in halides, and a like calculation of neutral oxygen vacancies was 0.8 eV off; those tests had no larger supercell, with which 21 acceptors' error fell from 0.22 to 0.16 eV."}, "notes": ["Charges from +1 to −1 were calculated, in a supercell of 64 atoms whose images lie 11.4 Å apart. There, at one mean-value k-point, away from Γ, VASP relaxed eight defect structures with PBEsol, and then, with r²SCAN, the best at each charge that the defect held. A relaxation stops, often at its first step in the second functional, once it is predicted to gain under 4 meV more in the first or 8 meV in the second, and that gain is counted. One that runs out of steps may have up to 50 meV left. The size correction (after Kumagai and Oba) uses a static permittivity of 9.7.", "N₂ is taken as no richer than at 1000 K and 1 bar, and all else is at 0 K.", "Only the nearest neighbours are listed, so longer bonds may be left out.", "The remaining notes are on the crystal's structure and ground state.", "The gap in r²SCAN is typically 20 to 30% too narrow, by our tests.", "With spin–orbit coupling a gap in r²SCAN is usually too narrow, so it needn't be nearer the real one than the gap without."], "values": {"host_band_gap_eV": 2.12, "stable_charges": [0, -1], "transition_levels": [{"charges": "0/-1", "above_valence_band_eV": 0.1, "below_conduction_band_eV": 2.02, "kind": "shallow acceptor"}], "formation_energy_with_fermi_level_at_valence_band_top_eV": {"+1": 2.94, "0": 2.25, "-1": 2.35}, "formation_energy_with_fermi_level_in_mid_gap_eV": 1.29, "growth_for_these_energies": {"favours_the_defect": "most", "chemical_potentials_from_elements_at_0_K_eV": {"N": -1.03, "Te": -1.14}, "in_equilibrium_with": ["the phases into which the crystal would decompose, in its place", "N₂ gas at 1000 K and 1 bar", "elemental Zn", "solid ZnSe from the Materials Project"]}}, "structure": {"cell": {"a": 11.449}, "sites": [["Zn", "16e", 0.1299, 0.1299, 0.1299], ["Zn", "16e", 0.6247, 0.6247, 0.6247], ["Te", "4a", 0, 0, 0], ["Se", "4b", 0.5, 0.5, 0.5], ["Se", "24g", 0.5005, 0.25, 0.25]], "relaxed_in": "r²SCAN", "starting_structure": "an ordered model of a disordered alloy, made by putting other elements into a structure from the Materials Project or the Crystallography Open Database and relaxing it with the learned potential PET-OMat"}, "ground_state": {"method": "r²SCAN", "program": "our DFT code", "energy_above_hull_meV_per_atom": 13, "magnetic_order": "none"}, "notes_on_the_results": {"notes": ["Aligned by the mean electrostatic potential, HSE06's valence-band top lies 0.31 eV below r²SCAN's, and its conduction-band bottom 0.21 eV above r²SCAN's, whose gap is 1.60 eV with the supercell's settings. These values leave out spin–orbit coupling, which narrows the ground state's gap by 0.16 eV. Unless it is said below, a deep level stays put while those edges move, so its depth changes by that edge's shift.", "With r²SCAN, VASP also relaxed the states that are stable or nearly so in a larger supercell, of 128 atoms whose images lie 16.2 Å apart, and corrected them likewise. That changed their energies by −0.07 eV at −1. The results include those changes, while the structures and any other state's energy are the first cell's. Counting from the valence-band top, the first cell alone gave (0/−1) shallow, about 0.1 eV from the valence-band top by a hydrogen-like model.", "The level (0/−1) is shallow: no deeper state of its hole was found by a search that began in PBEsol, and a hydrogen-like model with a calculated band mass of 0.7 free-electron masses binds it by roughly 0.1 eV. No positive state was found to be stable in the gap (though the crossing (+1/−1) lies only 0.30 eV inside the valence band).", "At a charge of −1, it has 4 Zn at 1.97 Å, where Te had 4 Zn at 2.58 Å.", "At a charge of +1 it or the atoms near it can rearrange, but the best such structure that was found misses being stable by 0.69 eV where it comes nearest: it has 4 Zn at 1.95 Å, where Te had 4 Zn at 2.58 Å, and 2 Se atoms have moved 0.9 Å towards the defect's site.", "These energies put the crystal 13 meV per atom above its competing phases of other formulas, which is within the functional's error, so it is taken as level with them, which narrows the chemical potentials' range or fixes them."]}, "run_times": {"this_property": ["Our DFT code, r²SCAN single point (16 atoms, 3×3×3 k-mesh): 9 s on 4 vCPUs (Intel Xeon 6975P-C).", "Our DFT code, HSE06 single point with band energies (16 atoms, 3×3×3 k-mesh, bands at 1 k-point): 46 s on 16 vCPUs (AMD EPYC).", "Our DFT code, r²SCAN single point with band energies (16 atoms, 4×4×4 k-mesh, bands at 4 k-points): 11 s on 4 vCPUs (AMD EPYC).", "Our DFT code, r²SCAN DFPT Γ-point phonons, permittivity and Born charges with their ground state (16 atoms, 4×4×4 k-mesh, 4×4×4 k-mesh for the density and further k-points of its own for the field's response): 81 s on 16 vCPUs (AMD EPYC).", "pydefect, finite-size charge corrections, 8 runs: 2 to 3 s each on 4 vCPUs (AMD EPYC), summing to 19 s.", "Its runs, timed or not, include those on the perfect crystal, and any on an element, but not those behind its hull of competing phases."]}}